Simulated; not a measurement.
{"step": "RhCp(CO)* → Rh(CO)* + (Cp)*", "abbreviations": {"Cp": "cyclopentadienyl, C5H5"}, "face": "Rh(100)", "about": "Part of a network of reactions for the thermal atomic layer deposition of Rh on itself. The slab was cut from the crystal at rev-vdW-DF2's lattice (a = 3.811 Å), and is 7.6 Å thick, with its lowest 60% of atoms held. In rev-vdW-DF2 its surface energy is 14% above that of the lowest face that was tried, (111). In rev-vdW-DF2's tests of this slab with Cl, CO and an adatom, a finer k-mesh than the energies' moved an energy of adsorption by up to 0.01 eV (0.6%), a wider cell (where the site was the same) by 0.007 eV (0.4%), and more held layers by 0.02 eV (1.1%), where the percentages are of those energies' mean size.", "method": "Plane-wave PAW DFT in our DFT code. rev-vdW-DF2 made the structures and vibrations, from starts that learned potentials proposed, and r²SCAN+rVV10, optB88-vdW and RPBE are single points on those structures. optB88-vdW is close kin to rev-vdW-DF2, so their agreement shows little, and RPBE has no dispersion, so it binds large fragments too weakly. A star marks what is adsorbed. Each fragment is alone in its cell on a clean face, where a film that grows is crowded and rough. Energies are electronic, with no zero-point energy unless they say so. The slab is Rh80, with its lowest 48 atoms held, in a cell of 1.16 nm² by 25 Å, with a dipole correction. Its k-mesh is 2×2 shifted for structures and 3×3 for energies, which are extrapolated from a Gaussian smearing of 0.2 eV. Each energy had a search for lower electronic states. rev-vdW-DF2's also tested for a magnet, and the other methods have spin only where it found one. Wavenumbers are with the slab held still, so by the reduced mass the stretch of a bond to one of its atoms is too low, by up to about half where that atom is much the lighter. Reactants and products are each at their lowest found, and apart, from runs that aren't among those timed here. Atoms count as bonded within 1.22 times the sum of their covalent radii plus 0.1 Å, and hollows of different stacking aren't told apart.", "search": "The learned potential PET-MAD began 32 scans, and refined the lowest, which it also tried at 24 other places. Another learned potential climbed from 32 copies of the lowest tops. DFT tried 1 of the lowest paths, and a lower one may exist. Moves between sites and conformers are taken to be faster than the step. One calculator jumped between all these structures, which is the likely cause of any warning on its trajectory's energy.", "known_errors": ["Against 15 barriers of small molecules on Ru, Rh, Ir and NiAl, derived from measurements (three are those of functionals that match molecular beams, one of them RPBE), the mean absolute error was 0.41 eV (46% of the mean size) in rev-vdW-DF2, 0.50 (55%) in r²SCAN+rVV10, 0.35 (39%) in optB88-vdW and 0.16 (18%) in RPBE. On average rev-vdW-DF2 put the 7 from the gas 0.56 eV (77%) too low, the 5 splittings on the surface 0.29 eV (31%) too low and the 3 recombinations 0.28 eV (22%) too high. In rev-vdW-DF2, 29 differences between them of over 0.2 eV (0.87 on average) were 58% off, and 86% had the right sign. So rev-vdW-DF2 missed our pass mark (0.2 eV and 25%, with differences under 50% off and 85% right in sign). RPBE met it. Trends between faces are barely tested. No measured case had a halogen, a precursor or a large ligand, or was on Mo or a silicide.", "In all 26 whole reactions that were checked against tabulated enthalpies (of metal halides, carbonyls and RuO₄), all four methods put the way from the gaseous precursor to the film too far uphill, by a mean 1.6 to 1.9 eV a molecule (47% to 57% of the mean size). Their spread doesn't show this error, and how it's shared among the steps is unknown.", "A random 162 steps were searched again on PET-MAD alone, about three times as hard and from another seed. In rev-vdW-DF2 its top was over 0.1 eV lower (about 14% of a typical barrier) in 24, and that much higher in 11. Only 10 of the lower ones were converged saddles that lead to the products, and those were at most 0.5 eV lower.", "As a test of the program alone, VASP made r²SCAN+rVV10 single points on the same structures for 1099 steps of smaller fragments without spin. Its barriers differed from our DFT code's by a mean 0.004 eV (0.6% of their mean size), and by at most 0.03."], "outcome": "The top is a saddle that was converged on DFT's forces, with a negative curvature along its mode. DFT relaxations from its two sides gave the structures before and after it. Those could stop at 0.05 eV/Å, so either may be a shelf and no true minimum.", "top_above_the_reactants_eV": {"rev-vdW-DF2": 0.58, "r²SCAN+rVV10": 0.63, "optB88-vdW": 0.53, "RPBE": 0.45, "range": "0.18 eV, 33% of their mean size (0.10 eV without RPBE)"}, "reaction_energy_eV": {"rev-vdW-DF2": -0.29, "r²SCAN+rVV10": -0.25, "optB88-vdW": -0.32, "RPBE": -0.51, "range": "0.26 eV, 76% of their mean size (0.07 eV without RPBE)", "signs": "agree"}, "rates": {"about": "By transition-state theory, at kT/h over the highest in free energy of the top and the two sides, with no tunnelling, diffusion or count of equivalent paths. Where two fragments meet, a constant is per site, and is to be multiplied by both coverages. The adsorbate's atoms vibrate harmonically on a rigid slab, with imaginary modes and those under 50 cm⁻¹ raised to that, which understates the entropy of what is loosely bound.", "°C": [200, 300, 400], "forward": {"rev-vdW-DF2_zero_point_change_to_the_top_eV": -0.01, "rev-vdW-DF2_prefactor_over_the_top_at_300_°C_per_s": "1.3e+13", "log10_rate_constant_per_s": {"rev-vdW-DF2": [7.0, 8.1, 8.9], "r²SCAN+rVV10": [6.5, 7.7, 8.5], "optB88-vdW": [7.5, 8.5, 9.3], "RPBE": [8.4, 9.2, 9.9], "range": [1.9, 1.5, 1.4], "range_without_RPBE": [1.0, 0.8, 0.8]}}, "backward": {"rev-vdW-DF2_zero_point_change_to_the_top_eV": -0.04, "rev-vdW-DF2_prefactor_over_the_top_at_300_°C_per_s": "2.2e+12", "log10_rate_constant_per_s": {"rev-vdW-DF2": [3.5, 5.1, 6.2], "r²SCAN+rVV10": [3.4, 5.0, 6.1], "optB88-vdW": [3.7, 5.3, 6.3], "RPBE": [2.5, 4.3, 5.5], "range": [1.2, 1.0, 0.8], "range_without_RPBE": [0.3, 0.3, 0.2]}}}, "in_rev-vdW-DF2": {"apart": {"RhCp(CO)*": "Rh to 4 Rh; C to 1 Rh (×4); C to 2 Rh", "Rh(CO)*": "Rh to 4 Rh; C to 2 Rh", "(Cp)*": "C to 1 Rh (×5)"}, "along_the_path": {"before": {"eV_against_the_top_on_the_structures_mesh": -0.34, "parting_Rh1–C2_Å": 2.13, "bonded": "Rh to 4 Rh; C to 1 Rh (×4); C to 2 Rh"}, "top": {"eV_against_the_top_on_the_structures_mesh": 0.0, "parting_Rh1–C2_Å": 2.79, "bonded": "Rh to 4 Rh; C to 1 Rh (×4); C to 2 Rh"}, "after": {"eV_against_the_top_on_the_structures_mesh": -0.55, "parting_Rh1–C2_Å": 3.48, "bonded": "Rh to 4 Rh; C to 2 Rh (×2); C to 1 Rh (×4)"}}, "at_the_top": {"bonds_to_the_slab_Å": {"Rh1–Rh(s)": [2.5, 2.5, 2.73, 2.73], "C4–Rh(s)": [2.18], "C6–Rh(s)": [2.24], "C8–Rh(s)": [2.24], "C10–Rh(s)": [2.18], "C12–Rh(s)": [2.1, 2.1]}, "own_bonds_Å": {"C2–C4": 1.44, "C4–C6": 1.46, "C6–C8": 1.48, "C2–C10": 1.44, "C8–C10": 1.46, "Rh1–C12": 2.01, "C12–O13": 1.21}, "bader_charge_e": -0.5, "bader_charges_e": {"Rh1": 0.11, "C2": -0.09, "C4": -0.08, "C6": -0.13, "C8": -0.13, "C10": -0.08, "C12": 0.67, "O13": -1.09}, "work_function_eV": {"clean": 5.37, "with_it": 4.78}, "d_band_centre_of_the_bonded_atoms_when_clean_eV": -1.69, "largest_move_of_a_slab_atom_Å": 0.13, "wavenumbers_cm-1": "88i 89 101 118 136 158 162 185 232 274 291 319 336 431 506 540 600 727 749 768 779 846 856 923 925 998 1006 1009 1192 1238 1268 1316 1335 1637 2950 2955 2964 3096 3098", "structure_Å": "Rh1 0.00 0.00 1.77; C2 0.00 -2.68 2.53; H3 0.00 -1.81 3.20; C4 1.17 -3.48 2.26; H5 2.15 -3.24 2.67; C6 0.74 -4.83 1.92; H7 1.30 -5.71 2.26; C8 -0.74 -4.83 1.92; H9 -1.30 -5.71 2.26; C10 -1.17 -3.48 2.26; H11 -2.15 -3.24 2.67; C12 0.00 2.01 1.68; O13 0.00 2.73 2.65; Rh(s) -1.41 -1.05 -0.01; Rh(s) -1.36 1.70 0.12; Rh(s) 1.41 -1.05 -0.01; Rh(s) 1.36 1.70 0.12; Rh(s) 1.39 -3.69 0.10; Rh(s) -1.39 -3.69 0.10"}}, "notes_on_the_results": {"doubts": ["RhCp(CO)* has a ligand that touches its Rh only by another atom than the usual C, which is 2.82 Å away.", "RhCp(CO)* has a ring that lies on the slab, and holds its Rh by only one carbon, so it's well on the way to splitting."]}, "run_times": ["a search for a fragment's poses with the learned potential PET-MAD (93 atoms): 840 s on 16 vCPUs (AMD EPYC).", "a search for a step's saddles with the learned potential PET-MAD (93 atoms): 1,175 s on 16 vCPUs (Intel Xeon).", "rev-vdW-DF2 search for a saddle and its ends in our DFT code, with the learned potential PET-MAD choosing the steps (93 atoms): 1,235 s on 16 vCPUs (Intel Xeon).", "rev-vdW-DF2 relaxation of a slab in our DFT code (80 atoms): 67 s on 16 vCPUs (Intel Xeon).", "rev-vdW-DF2 single point on a slab in our DFT code, with a search for lower electronic states, 3 runs (80 to 93 atoms): 36 to 1,118 s each on 16 vCPUs (AMD EPYC).", "r²SCAN+rVV10 single point on a slab in our DFT code, with a search for lower electronic states, 2 runs (80 to 93 atoms): 157 to 293 s each on 16 vCPUs (AMD EPYC).", "optB88-vdW single point on a slab in our DFT code, with a search for lower electronic states, 2 runs (80 to 93 atoms): 129 to 157 s each on 16 vCPUs (Intel Xeon).", "RPBE single point on a slab in our DFT code, with a search for lower electronic states, 2 runs (80 to 93 atoms): 60 to 153 s each on 16 vCPUs (AMD EPYC, Intel Xeon).", "searches for saddles and their ends with a learned potential, and not DFT (93 atoms): 28 s on one shared H100.", "rev-vdW-DF2 force constants of an adsorbate by finite differences in our DFT code, 3 runs (93 atoms): 919 to 1,912 s each on 16 vCPUs (Intel Xeon)."]}